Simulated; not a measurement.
{"material": "amorphous SiO₂/largely crystalline HfO₂ with an oxide layer of 75% P and 25% Zr", "family": "dipole layers between amorphous silica and largely crystalline hafnia", "design": {"dopant": "Zr", "codopant": "P", "share": 75}, "added_cations_1e14_per_cm2": {"P": 5.44, "Zr": 1.81}, "method": "Learned potentials made this structure. NEP89 quenched the two films, and PET-MAD relaxed them, and then, with every mass set to 25 u, melted the middle of the stack at 5000 K, held it at 3200 K for 4.5 ps, cooled it to 1400 K in 9 ps and then to 100 K, and relaxed it. r²SCAN at 500 eV (PAW, Γ point, dipole correction) then relaxed it for up to 12 steps, towards 0.12 eV/Å. Atoms tagged 0 stayed where the potentials put them, and those tagged 2 moved as one body. The undoped stacks' and crystalline oxides' values were calculated beforehand in the DFT code, with the same PAW files. A threshold shift is the vacuum step of a blank, which is the same stack with a layer of HfO₂, less this stack's. In trials with P alone, no chain of bonds joined the silica to the hafnia in 3 of 16 cells. The shift of such a cell is that of two separate faces with the oxide between them, and not of a bonded gate stack.", "check_against_measurements": "This method missed its check: for six elements, differences between mean shifts were 0.32 V off, where 0.25 was allowed and predicting no change gives 0.44. That supports a large change's direction, and not its size. The other quantities are unchecked. No measured shift was compared for P. No measured shift was compared for Zr.", "limits": "There is no silicon channel, gate metal or fixed charge, and the layer was put at the interface by hand. The potentials have no explicit long-range electrostatics. PET-MAD's energies favour large dipoles more than r²SCAN's do, so it probably exaggerates differences between layers. The slab's free faces can set its gap. The melt's height is fixed by an assumed volume for each oxide, which the added thickness mostly repeats.", "note": "This is one small glass. Its step scatters from glass to glass by 0.6 to 1.2 V, depending on the layer, so only the mean of many is a prediction. A state's shares are as the DFT code divides it among the atoms, and another division would give other shares.", "zero_of_the_shifts": "The blank only adds HfO₂ to HfO₂, which should shift nothing, yet its vacuum step lies 0.26 ± 0.05 V from that of the stack with no layer, for an unknown cause. So the zero of these shifts is unsure by about that much, and those from the blank were mostly more negative than the measured ones.", "threshold_shift_of_all_cells_V": {"mean": -0.471, "standard_error": 0.108, "cells": 128, "mean_from_the_stack_with_no_layer": -0.206}, "r2SCAN": {"vacuum_step_hafnia_less_silica_eV": -1.186, "slab_gap_eV": 3.588, "highest_filled_state_shares": {"O": 0.97, "Si": 0.0, "Hf": 0.01, "P": 0.02, "Zr": 0.0}, "lowest_empty_state_shares": {"O": 0.39, "Si": 0.0, "Hf": 0.61, "P": 0.0, "Zr": 0.0}, "threshold_shift_V": -0.458, "largest_force_left_eV_per_angstrom": 0.12, "dopants": {"P": {"effective_coordination_number": 3.79, "oxygen_bond_angstrom": 1.533, "share_of_its_oxygens_on_Si": 0.18, "share_of_its_oxygens_on_Hf": 0.59}, "Zr": {"effective_coordination_number": 4.86, "oxygen_bond_angstrom": 2.045, "share_of_its_oxygens_on_Si": 0.11, "share_of_its_oxygens_on_Hf": 0.44}}, "Si_O_Si_bridges": 45, "oxygens_on_one_Si": 6, "O_O_bonds": 0}, "structure_from_the_learned_potentials": {"cell_angstrom": [10.5, 10.5, 30.0], "elements": "O Si Si O O Si Si O O Si O O Si O O O O O Si O O O O O O O O O Si O O Si O O O Si Si O O O Si O O O Si O O Si O O Si Si Si O Si O O O O Si O O Si Si Si O Si Si O O O O O O Hf O Hf Hf O O O O Hf Hf O Hf O O O O O O Hf Hf O O Hf Hf O O Hf O O Hf Hf O O O O Hf Hf O O Hf O O Hf O O O O O Hf O O Hf O Hf O Hf O O O O Hf O O O Hf O O O O Hf O O O P O P P O O O O P O O O O O O P O O P O Zr O Zr O", "tags": "011101000001011010001111010101010000000011110111101000111001010111011001112211222121221112221211221122122221111211211122121212111222221211221121111111111111111111111111111", "positions_angstrom": [[0.079, 10.281, 7.714], [7.726, 4.747, 13.556], [7.105, 5.883, 10.893], [1.203, 3.535, 9.841], [1.404, 2.57, 7.51], [7.167, 3.427, 9.151], [5.028, 10.358, 7.078], [2.867, 2.865, 5.4], [10.083, 4.404, 7.733], [9.795, 4.608, 6.122], [2.537, 8.238, 8.482], [8.651, 3.023, 9.721], [1.362, 2.436, 5.888], [8.951, 8.914, 11.817], [3.951, 0.181, 10.9], [9.0, 10.304, 5.554], [7.485, 7.321, 10.34], [5.268, 10.115, 8.657], [1.043, 3.939, 8.31], [8.203, 4.44, 5.771], [8.548, 9.251, 9.231], [5.632, 6.021, 11.568], [8.101, 5.443, 12.1], [0.641, 8.884, 10.273], [4.459, 1.349, 6.774], [0.54, 10.102, 12.743], [0.972, 0.906, 5.498], [4.552, 8.123, 10.312], [0.024, 10.211, 6.076], [1.43, 4.731, 12.142], [4.045, 9.175, 6.545], [6.526, 2.416, 11.859], [6.815, 3.069, 7.554], [0.403, 8.743, 5.555], [2.076, 5.134, 7.915], [9.358, 0.05, 8.766], [3.682, 5.298, 8.137], [0.218, 3.483, 5.361], [10.279, 6.094, 5.672], [7.656, 1.917, 5.435], [4.309, 6.611, 10.868], [1.743, 8.842, 14.879], [5.702, 7.333, 15.955], [10.417, 2.6, 11.839], [0.621, 7.326, 6.295], [3.97, 5.524, 9.706], [6.798, 3.506, 13.006], [5.068, 9.639, 10.183], [6.514, 9.712, 10.925], [2.228, 7.192, 6.084], [0.086, 8.851, 11.85], [4.264, 2.882, 6.246], [7.805, 0.562, 6.3], [8.265, 0.832, 7.845], [9.214, 2.035, 10.893], [6.162, 2.751, 10.286], [7.059, 5.005, 9.516], [6.435, 10.212, 6.296], [4.238, 3.925, 7.503], [1.544, 6.301, 11.702], [4.31, 6.599, 7.383], [1.233, 6.428, 10.1], [3.308, 7.849, 7.093], [1.32, 3.298, 11.415], [1.123, 7.773, 9.173], [9.875, 0.823, 10.068], [7.058, 3.302, 5.983], [7.875, 8.833, 10.629], [2.685, 2.304, 11.644], [5.545, 3.432, 5.366], [0.199, 7.421, 7.88], [7.927, 1.579, 11.781], [9.553, 8.968, 19.198], [9.393, 9.237, 16.507], [4.276, 3.713, 23.113], [0.394, 3.716, 24.587], [5.86, 8.838, 20.594], [2.214, 0.56, 18.337], [5.691, 5.468, 22.63], [3.162, 5.463, 22.825], [2.836, 0.212, 24.635], [6.6, 5.674, 14.383], [6.94, 1.962, 24.213], [0.438, 5.488, 20.302], [8.413, 5.463, 22.825], [6.94, 8.962, 24.213], [3.239, 2.004, 19.606], [1.725, 0.122, 20.582], [4.783, 3.777, 20.953], [8.085, 7.212, 24.637], [5.645, 3.716, 24.585], [5.689, 1.966, 22.628], [3.13, 7.21, 19.027], [1.691, 8.961, 24.215], [9.779, 4.844, 18.65], [1.899, 5.576, 18.656], [1.69, 5.462, 24.216], [4.277, 7.213, 23.114], [1.722, 8.998, 18.694], [0.108, 6.79, 16.65], [1.69, 1.962, 24.213], [0.395, 0.216, 24.586], [7.436, 2.39, 19.99], [9.528, 3.713, 23.113], [9.527, 7.215, 23.113], [0.394, 7.218, 24.589], [0.44, 1.967, 22.63], [0.508, 1.9, 19.076], [9.882, 7.114, 21.026], [9.711, 5.087, 16.47], [4.925, 9.003, 17.002], [3.163, 8.962, 22.825], [1.799, 7.205, 20.561], [5.767, 5.72, 20.55], [8.086, 0.212, 24.636], [1.233, 0.154, 16.628], [9.193, 2.904, 18.98], [3.181, 7.853, 17.056], [2.835, 7.21, 24.638], [3.162, 1.965, 22.824], [5.85, 4.892, 16.662], [8.412, 8.964, 22.825], [5.549, 2.015, 20.36], [2.836, 3.712, 24.639], [2.034, 4.044, 20.615], [9.526, 0.214, 23.112], [4.864, 0.199, 20.973], [1.37, 2.124, 20.807], [9.484, 0.264, 20.822], [4.276, 0.214, 23.112], [5.644, 0.217, 24.586], [0.442, 5.468, 22.631], [8.413, 1.964, 22.823], [5.644, 7.216, 24.588], [0.637, 8.824, 20.526], [0.441, 8.966, 22.629], [4.403, 7.263, 20.988], [3.927, 0.134, 17.427], [6.941, 5.462, 24.215], [5.691, 8.966, 22.63], [4.397, 5.612, 19.009], [9.962, 3.591, 20.89], [8.086, 3.712, 24.638], [3.183, 3.978, 18.918], [8.777, 0.642, 18.27], [8.933, 4.569, 14.563], [7.296, 10.022, 19.869], [6.484, 4.066, 17.887], [10.281, 2.992, 16.844], [3.7, 1.182, 12.077], [8.766, 10.219, 19.553], [8.448, 0.943, 15.636], [1.418, 2.21, 14.998], [2.315, 2.882, 17.277], [6.909, 4.997, 19.019], [8.345, 10.323, 16.576], [6.919, 9.796, 16.887], [7.93, 6.245, 16.484], [7.755, 3.394, 17.394], [0.582, 7.383, 12.426], [5.102, 1.757, 12.392], [1.167, 4.597, 15.755], [6.57, 6.116, 15.872], [5.325, 3.134, 18.333], [3.104, 6.696, 11.932], [1.196, 3.139, 16.195], [6.991, 7.233, 20.711], [1.429, 0.185, 14.461], [4.97, 8.416, 18.835], [1.043, 8.469, 16.681], [3.195, 0.508, 13.316]]}, "structure_after_r2SCAN": {"cell_angstrom": [10.5, 10.5, 30.0], "elements": "O Si Si O O Si Si O O Si O O Si O O O O O Si O O O O O O O O O Si O O Si O O O Si Si O O O Si O O O Si O O Si O O Si Si Si O Si O O O O Si O O Si Si Si O Si Si O O O O O O Hf O Hf Hf O O O O Hf Hf O Hf O O O O O O Hf Hf O O Hf Hf O O Hf O O Hf Hf O O O O Hf Hf O O Hf O O Hf O O O O O Hf O O Hf O Hf O Hf O O O O Hf O O O Hf O O O O Hf O O O P O P P O O O O P O O O O O O P O O P O Zr O Zr O", "tags": "011101000001011010001111010101010000000011110111101000111001010111011001112211222121221112221211221122122221111211211122121212111222221211221121111111111111111111111111111", "positions_angstrom": [[0.079, 10.281, 7.714], [7.779, 4.691, 13.285], [7.059, 5.885, 10.75], [1.19, 3.519, 9.837], [1.404, 2.57, 7.51], [7.144, 3.378, 9.134], [5.028, 10.358, 7.078], [2.867, 2.865, 5.4], [10.083, 4.404, 7.733], [9.795, 4.608, 6.122], [2.537, 8.238, 8.482], [8.623, 3.031, 9.749], [1.362, 2.436, 5.888], [8.856, 8.732, 11.768], [3.912, 0.18, 10.802], [9.0, 10.304, 5.554], [7.384, 7.307, 10.122], [5.268, 10.115, 8.657], [1.043, 3.939, 8.31], [8.203, 4.44, 5.771], [8.516, 9.28, 9.223], [5.639, 6.043, 11.524], [8.145, 5.435, 11.866], [0.566, 8.833, 10.224], [4.459, 1.349, 6.774], [0.39, 10.084, 12.562], [0.972, 0.906, 5.498], [4.48, 8.108, 10.287], [0.024, 10.211, 6.076], [1.44, 4.696, 12.131], [4.045, 9.175, 6.545], [6.51, 2.293, 11.742], [6.815, 3.069, 7.554], [0.403, 8.743, 5.555], [2.076, 5.134, 7.915], [9.358, 0.05, 8.766], [3.682, 5.298, 8.137], [0.218, 3.483, 5.361], [10.279, 6.094, 5.672], [7.656, 1.917, 5.435], [4.285, 6.6, 10.866], [1.678, 8.72, 14.551], [5.633, 7.054, 15.734], [10.385, 2.59, 11.833], [0.621, 7.326, 6.295], [3.952, 5.508, 9.707], [6.829, 3.47, 12.765], [5.026, 9.608, 10.159], [6.456, 9.654, 10.925], [2.228, 7.192, 6.084], [-0.013, 8.753, 11.779], [4.264, 2.882, 6.246], [7.805, 0.562, 6.3], [8.265, 0.832, 7.845], [9.205, 2.003, 10.881], [6.129, 2.609, 10.179], [6.945, 4.949, 9.432], [6.435, 10.212, 6.296], [4.238, 3.925, 7.503], [1.543, 6.262, 11.694], [4.31, 6.599, 7.383], [1.271, 6.402, 10.084], [3.308, 7.849, 7.093], [1.298, 3.265, 11.413], [1.13, 7.742, 9.164], [9.914, 0.843, 10.029], [7.058, 3.302, 5.983], [7.801, 8.78, 10.566], [2.664, 2.264, 11.615], [5.545, 3.432, 5.366], [0.199, 7.421, 7.88], [7.906, 1.442, 11.692], [9.549, 8.683, 18.643], [9.305, 9.055, 15.926], [4.236, 3.423, 22.651], [0.354, 3.426, 24.126], [5.814, 8.551, 20.129], [2.182, 0.327, 17.961], [5.652, 5.178, 22.168], [3.122, 5.173, 22.363], [2.796, -0.078, 24.174], [6.661, 5.609, 14.091], [6.9, 1.672, 23.752], [0.429, 5.221, 19.877], [8.373, 5.174, 22.363], [6.901, 8.672, 23.752], [3.211, 1.734, 19.196], [1.688, -0.139, 20.179], [4.738, 3.502, 20.476], [8.045, 6.922, 24.175], [5.605, 3.426, 24.123], [5.649, 1.676, 22.166], [3.087, 6.945, 18.54], [1.651, 8.671, 23.753], [9.734, 4.578, 18.277], [1.883, 5.281, 18.241], [1.651, 5.172, 23.754], [4.237, 6.923, 22.652], [1.69, 8.778, 18.264], [0.067, 6.619, 16.405], [1.65, 1.672, 23.751], [0.355, -0.074, 24.125], [7.411, 2.049, 19.551], [9.488, 3.423, 22.651], [9.487, 6.925, 22.652], [0.354, 6.928, 24.128], [0.4, 1.677, 22.168], [0.476, 1.63, 18.656], [9.85, 6.85, 20.564], [9.712, 4.915, 16.167], [4.814, 8.795, 16.551], [3.123, 8.672, 22.363], [1.764, 6.962, 20.091], [5.745, 5.442, 20.094], [8.046, -0.078, 24.174], [1.081, 0.029, 16.3], [9.166, 2.616, 18.56], [3.098, 7.636, 16.612], [2.795, 6.92, 24.176], [3.122, 1.675, 22.362], [5.857, 4.587, 16.247], [8.372, 8.674, 22.363], [5.519, 1.724, 19.91], [2.797, 3.422, 24.177], [2.013, 3.777, 20.214], [9.486, -0.076, 22.65], [4.84, -0.088, 20.511], [1.345, 1.867, 20.386], [9.429, -0.074, 20.318], [4.236, -0.076, 22.65], [5.604, -0.073, 24.124], [0.402, 5.178, 22.169], [8.373, 1.674, 22.362], [5.604, 6.926, 24.127], [0.582, 8.56, 20.064], [0.401, 8.676, 22.167], [4.374, 6.976, 20.524], [3.828, -0.065, 16.934], [6.901, 5.172, 23.753], [5.651, 8.676, 22.168], [4.398, 5.37, 18.528], [9.925, 3.3, 20.461], [8.047, 3.422, 24.176], [3.193, 3.727, 18.532], [8.73, 0.365, 17.775], [8.992, 4.459, 14.258], [7.263, 9.674, 19.331], [6.468, 3.734, 17.461], [10.294, 2.808, 16.446], [3.676, 1.135, 12.009], [8.726, 9.905, 19.029], [8.314, 0.778, 15.179], [1.459, 2.146, 14.6], [2.319, 2.692, 16.896], [6.885, 4.638, 18.614], [8.244, 10.126, 16.08], [6.837, 9.572, 16.403], [7.896, 6.019, 16.268], [7.74, 3.076, 16.964], [0.524, 7.317, 12.378], [5.08, 1.703, 12.332], [1.189, 4.482, 15.455], [6.56, 5.897, 15.605], [5.299, 2.811, 17.882], [3.094, 6.674, 11.943], [1.211, 3.014, 15.835], [6.952, 6.954, 20.217], [1.353, 0.098, 14.233], [4.866, 8.231, 18.388], [0.902, 8.335, 16.311], [3.191, 0.385, 13.205]]}, "run_times": ["melt and quench of 2 cells with the learned potential PET-MAD, 64 runs (171 atoms): 2,041 to 5,690 s each on 4 vCPUs (AMD EPYC, Intel Xeon).", "r²SCAN relaxation, 128 runs (171 atoms): 149 to 889 s each on 16 vCPUs (AMD EPYC, Intel Xeon).", "HSE06 single point, 4 runs (171 atoms): 454 to 640 s each on 16 vCPUs (AMD EPYC, Intel Xeon)."]}